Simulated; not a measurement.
{"formula": "CdMoTeO6", "space_group": "P-42_1m", "property": "the gap in a hybrid made for molecules, with unscreened exchange at long range", "method": {"name": "a long-range corrected hybrid, starting from the crystal as relaxed in r²SCAN+rVV10", "program": "dft", "settings": {"hybrid": "LC-wPBE"}, "run_in": "LC-ωPBE", "as_run": ["The DFT code calculated the crystal as relaxed in r²SCAN+rVV10, with no atom moved, in LC-ωPBE, which has no exact exchange at short range and 100% at long range, on PBE."], "in_general": "CAM-B3LYP (Yanai et al., 2004) and LC-ωPBE (Vydrov and Scuseria, 2006) lack a crystal's screening. Spin–orbit coupling and zero-point motion are left out. Allowing for those, in our tests CAM-B3LYP's gaps were 1 to 3 eV too wide in semiconductors and main-group oxides, and LC-ωPBE's 4 to 5, reaching 5 and 7 with partly filled d shells. CAM-B3LYP was within about 1 eV in alkali halides and alkaline-earth fluorides. The DFT code gives the levels and the moments. Our own scripts find the band edges, taking levels between the k-mesh's points from a like hybrid of shorter range."}, "notes": ["The DFT code calculated the crystal as relaxed in r²SCAN+rVV10, with no atom moved, in LC-ωPBE, which has no exact exchange at short range and 100% at long range, on PBE."], "values": {"band_gap_by_LC-ωPBE_in_eV": 9.49}, "structure": {"cell": {"a": 5.261, "c": 8.991}, "sites": [["Cd", "2a", 0, 0, 0], ["Mo", "2c", 0, 0.5, 0.3155], ["Te", "2c", 0, 0.5, 0.7383], ["O", "4e", 0.1821, 0.6821, 0.4321], ["O", "4e", 0.2823, 0.7823, 0.7869], ["O", "4e", 0.306, 0.806, 0.1258]], "relaxed_in": "r²SCAN+rVV10", "starting_structure": "a measured one from the Crystallography Open Database"}, "notes_on_the_results": {"notes": ["Band gap (LC-ωPBE): 9.49 eV, indirect, from A to a point near k = (0.46, 0, 0.5). The least direct gap is 9.58 eV, at a point near k = (0.46, 0, 0.5). r²SCAN+rVV10's own gap is 3.46 eV, from a point near k = (0.21, 0, 0.5) to a point near k = (0.46, 0, 0.5), and its least direct gap is 3.54 eV. Here k is in the reciprocal axes of the conventional cell."]}, "run_times": {"this_calculation": ["LC-ωPBE single point (18 atoms, 32 k-points): 35 s on 16 vCPUs (AMD EPYC).", "The DFT code, double-range-separated hybrid single point with band energies (18 atoms, 32 k-points, bands at 3 k-points): 47 s on 16 vCPUs (AMD EPYC).", "Together these used 22 vCPU-minutes."]}}